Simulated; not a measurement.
{"property": "core-level binding energies and their shifts (XPS)", "surface": "hydroxylated bixbyite In₂O₃(111), with 3.4 bridging OH per nm²", "species": "What this step leaves on the surface.", "step": "Oxidant's insertion, on hydroxylated bixbyite In₂O₃(111), with 3.4 bridging OH per nm²: first InMe₃ binds at O–H and loses Me as CH₄; and in this step O₃ enters a C–H bond of the grafted group's Me", "equation": "O–InMe₂* + O₃ → O–InMe(CH₂–OOOH)*", "notation": "A star marks what is bound to the surface. The atoms before a grafted atom count the surface's hydrogens that its ligands have taken, and it may be bonded to more. Me is methyl.", "molecules": ["InMe₃, trimethylindium (TMIn)", "O₃, ozone"], "structure_from": "r²SCAN+rVV10 in our DFT code relaxed it, after a search with a learned potential. In that functional the step's energy is -2.58 eV, where a negative one is downhill. That doesn't show that the step occurs, and the product may have lower forms.", "series": ["Core levels after a step on several surfaces: first InMe₃ binds at X–H and loses Me as CH₄; and in this step O₃ enters a C–H bond of the grafted group's Me, changing the surface"], "slab": "The slab was cut from the bulk crystal, with 3 trilayers, of which the lowest is held. Water was split on it, at places that were sought with the learned potential PET-MAD and ranked in r²SCAN+rVV10. Its back has the same ending, which is held too. Here its cell has 81 O, 49 In, 17 H and 2 C in all, on 1.78 nm², which makes 0.56 of the added species per nm².", "definition": "A binding energy is the energy that takes one electron out of that atom's core shell, with the other electrons relaxed and the nuclei held, as in the main line of an X-ray photoelectron spectrum (XPS). It counts from the clean face's vacuum level, with the substrate's own lines held where they are on the clean face, as spectra are aligned in practice. A measured spectrum counts from the sample's Fermi level, and so lies several eV lower, so it's the distances between the lines here, the substrate's included, that compare with one. A shift is this line less the other, so that a positive one is a higher binding energy. Its initial-state part is the change in the depth of the shell's Kohn–Sham level without a hole, and its final-state part is the rest, which is negative where the hole is better screened. Satellites, multiplets and vibrations are left out.", "method": "Plane-wave PAW DFT in VASP 6.6.1, in r²SCAN, HSE06 and PBEsol, all on that one structure, with a cutoff of 450 eV, real-space projectors, Gaussian smearing of 0.05 eV, the Γ point, and the Coulomb kernel cut off across the vacuum. The PAW files are O, In_d, H and C. Each energy is the difference of two self-consistent total energies, with and without the hole (ΔSCF). The hole is spherical and has no spin, and the rest of the core is frozen. The runs have no spin. The electron leaves the slab. Our own classical correction turns the thin slab, with a hole in every cell, into a thick solid with one hole. It treats the hole as a charge in a layered dielectric (after Komsa and Pasquarello, Phys. Rev. Lett. 110, 095505, 2013), whose permittivity is the slab's own answer to a field in r²SCAN. With a hole the bands' fillings are held, with few or no empty bands, so VASP's warnings of too few bands and of their order are expected. The energy is minimised until a step gains under 3 meV, or for at most 16 steps (twice, if those still gain over 30), in PBEsol from the ground state's orbitals, and then in each other functional from the last one's. That aims at the state which grows out of the ground state, though where the hole pulls an empty level down, electrons can drift into it. Charges are Bader's, from critic2, and count the hole's own. They're only a rough guide to a shift, since a hole makes its atom's basin swell, and the border between two atoms of one element moves easily. So a species' gain of Bader electrons overstates what the hole draws from the slab, most of all where its atom is bonded to the surface. A bond here is a distance within about 0.4 Å of the sum of two covalent radii.", "scale": "The calculation gives only differences, so each functional is made to match one measured line of each element, which no shift depends on: In 3d5/2 at 443.9 eV from the Fermi level in indium (as given by the X-Ray Data Booklet), with HSE06 made to match r²SCAN on InMe3 gas instead; O 1s at 539.9 eV in H2O gas (as given by Ozaki et al., 2016); C 1s at 290.84 eV in CH4 gas (as given by Wang and Chong, 2025). ", "known_errors": "Our lab check was on OH, water and small molecules on oxides, half of them on TiO₂. r²SCAN missed 14 measured shifts between two lines of one element in one sample by 0.30 eV on average, or 11% of their mean size (HSE06 by 0.31 eV and PBEsol by 0.29 eV), and by 1.1 at most, and had the right sign in 14 of the 14 of 0.2 eV or more. It missed 4 distances between lines of unlike elements by 0.34 eV on average, or 0.16% (HSE06 by 0.26 eV and PBEsol by 0.53 eV), and by 0.5 at most. That met our own marks. It had no case like this one, with such a species on this sort of substrate, so these values' errors may be larger. The scale of In is set in a metallic crystal, and carries over to other materials less well. On such scales r²SCAN's binding energies of gases were off from measurements by -0.1 to +0.1 eV for Sn, -1.2 to -0.3 eV for Ti, -1.1 to -0.3 eV for Cr, +0.3 to +0.4 eV for Fe and +0.2 to +0.9 eV for Co (at most 0.3%), and no other element was tested. A distance between such a line and another element's has that error too, and shifts between like compounds should be surer. On the molecules by which we chose the PAW files, r²SCAN's shifts differed on average from those of all-electron PySCF, whose whole core relaxes, by 0.04 eV for In (2%; 3 molecules; 0.08 eV in the final-state part alone), 0.03 eV for O (2%; 8 molecules; 0.05 eV in the final-state part alone) and 0.05 eV for C (1%; 10 molecules; 0.03 eV in the final-state part alone). In tests on a few insulators and semiconductors, a line moved by 0.03 eV on average and 0.16 at most with the holes twice as far apart, at the same coverage (21 holes, in PBEsol); by 0.03 eV on average and 0.10 at most with a thicker slab (9 holes, in PBEsol); by 0.01 eV on average and 0.08 at most with a finer k-mesh (15 holes, in PBEsol); by 0.03 eV on average and 0.13 at most with a cutoff of 600 eV and exact projectors (9 holes, in r²SCAN). Between our thin slabs of one compound, the distance of the substrate's own lines from each other varies by up to about 0.4 eV (0.7 in SrTiO₃). No shift of a surface species from a free molecule was checked against measurements, and such a one also has the error of the face's vacuum level. The lines are for this coverage, and include the field of the species in the other cells. In three PBEsol tests outside metals, a quarter of the coverage moved a line by 0.14 to 0.37 eV, or 14 to 27% of the species' change to the vacuum level. A line also depends on its structure: bonds 0.02 Å shorter moved one molecule's Hf 4f by 0.22 eV.", "substrate": {"about": "Its own lines are of a hole on one atom near the clean slab's middle, which is only 4 Å under its outermost atoms, moved by their initial-state shifts to the mean of that element's atoms there.", "binding_energy_eV": {"In 3d5/2": {"r²SCAN": 448.24, "HSE06": 448.26, "PBEsol": 448.19}, "O 1s": {"r²SCAN": 533.87, "HSE06": 533.83, "PBEsol": 534.06}}, "standard_deviation_of_those_atoms'_levels_in_r²SCAN_eV": {"In": 0.26, "O": 0.22}, "electronic_permittivity_in_the_slab's_middle_in_r²SCAN": 4.3, "change_of_the_vacuum_level_from_the_clean_face's_in_r²SCAN_eV": 0.11}, "lines": [{"line": "In 3d5/2", "atom": "In1", "which_is": "In in C2H6InO3, bonded to 2 C, and to 2 O of the surface", "atoms_like_it_with_itself": 1, "bond_lengths_ang": {"C": [2.16, 2.2], "surface O": [2.12, 2.16]}, "height_over_the_clean_face's_outermost_heavy_atom_ang": 1.6, "binding_energy_eV": {"r²SCAN": 449.23, "HSE06": 449.26, "PBEsol": 449.18}, "shifts": [{"from": "the substrate's own line", "eV": {"r²SCAN": 0.99, "HSE06": 1.0, "PBEsol": 0.99}, "initial-state_part_in_r²SCAN_eV": 0.8, "final-state_part_in_r²SCAN_eV": 0.19}, {"from": "free InMe3's In bonded to 3 C", "eV": {"r²SCAN": -1.26, "HSE06": -1.24, "PBEsol": -1.33}, "initial-state_part_in_r²SCAN_eV": -0.07, "final-state_part_in_r²SCAN_eV": -1.19}], "in_r²SCAN": {"bader_charge_without_and_with_the_hole_e": [1.44, 1.81], "species'_gain_of_bader_electrons_with_the_hole": 0.25, "correction_for_the_hole's_images_already_included_eV": 2.06}}, {"line": "O 1s", "atom": "O2", "which_is": "O in C2H6InO3, bonded to 2 O", "atoms_like_it_with_itself": 1, "bond_lengths_ang": {"O": [1.44, 1.46]}, "height_over_the_clean_face's_outermost_heavy_atom_ang": 0.4, "doubt": "Its energy was slow to settle, probably as electrons drifted into a level that the hole pulls down. So every functional's value may include some or all of that transfer, and a measured line may be split, or lie higher. ", "binding_energy_eV": {"r²SCAN": 539.09, "HSE06": 539.37, "PBEsol": 539.06}, "shifts": [{"from": "the substrate's own line", "eV": {"r²SCAN": 5.22, "HSE06": 5.54, "PBEsol": 5.01}, "initial-state_part_in_r²SCAN_eV": 4.73, "final-state_part_in_r²SCAN_eV": 0.49}, {"from": "free O3's O bonded to 2 O", "eV": {"r²SCAN": -8.21, "HSE06": -8.16, "PBEsol": -8.19}, "initial-state_part_in_r²SCAN_eV": -4.82, "final-state_part_in_r²SCAN_eV": -3.39}], "in_r²SCAN": {"bader_charge_without_and_with_the_hole_e": [-0.16, -0.09], "species'_gain_of_bader_electrons_with_the_hole": 0.3, "correction_for_the_hole's_images_already_included_eV": 1.95}}, {"line": "C 1s", "atom": "C3", "which_is": "C in C2H6InO3, bonded to 2 H, O and In", "atoms_like_it_with_itself": 1, "bond_lengths_ang": {"H": [1.09, 1.09], "O": [1.43], "In": [2.2]}, "height_over_the_clean_face's_outermost_heavy_atom_ang": 2.0, "binding_energy_eV": {"r²SCAN": 289.84, "HSE06": 289.92, "PBEsol": 289.89}, "shifts": [{"from": "free InMe3's C bonded to 3 H and In", "eV": {"r²SCAN": 0.49, "HSE06": 0.53, "PBEsol": 0.42}, "initial-state_part_in_r²SCAN_eV": 1.7, "final-state_part_in_r²SCAN_eV": -1.21}], "in_r²SCAN": {"bader_charge_without_and_with_the_hole_e": [0.11, -0.66], "species'_gain_of_bader_electrons_with_the_hole": 0.19, "correction_for_the_hole's_images_already_included_eV": 2.08}}, {"line": "O 1s", "atom": "O4", "which_is": "O in C2H6InO3, bonded to H and O", "atoms_like_it_with_itself": 1, "bond_lengths_ang": {"H": [1.03], "O": [1.44]}, "hydrogen_bonds": ["donated to O, 1.51 Å from the H"], "height_over_the_clean_face's_outermost_heavy_atom_ang": 0.6, "doubt": "Its energy was slow to settle, probably as electrons drifted into a level that the hole pulls down. So every functional's value may include some or all of that transfer, and a measured line may be split, or lie higher. ", "binding_energy_eV": {"r²SCAN": 537.58, "HSE06": 537.87, "PBEsol": 537.45}, "shifts": [{"from": "the substrate's own line", "eV": {"r²SCAN": 3.71, "HSE06": 4.04, "PBEsol": 3.39}, "initial-state_part_in_r²SCAN_eV": 3.07, "final-state_part_in_r²SCAN_eV": 0.64}, {"from": "free O3's O bonded to O", "eV": {"r²SCAN": -4.17, "HSE06": -3.88, "PBEsol": -4.32}, "initial-state_part_in_r²SCAN_eV": -1.48, "final-state_part_in_r²SCAN_eV": -2.69}], "in_r²SCAN": {"bader_charge_without_and_with_the_hole_e": [-0.65, -0.45], "species'_gain_of_bader_electrons_with_the_hole": 0.28, "correction_for_the_hole's_images_already_included_eV": 1.95}}, {"line": "O 1s", "atom": "O5", "which_is": "O in C2H6InO3, bonded to C and O", "atoms_like_it_with_itself": 1, "bond_lengths_ang": {"C": [1.43], "O": [1.46]}, "height_over_the_clean_face's_outermost_heavy_atom_ang": 1.6, "doubt": "Its energy was slow to settle, probably as electrons drifted into a level that the hole pulls down. So every functional's value may include some or all of that transfer, and a measured line may be split, or lie higher. ", "binding_energy_eV": {"r²SCAN": 537.82, "HSE06": 538.11, "PBEsol": 537.8}, "shifts": [{"from": "the substrate's own line", "eV": {"r²SCAN": 3.95, "HSE06": 4.29, "PBEsol": 3.75}, "initial-state_part_in_r²SCAN_eV": 3.21, "final-state_part_in_r²SCAN_eV": 0.74}, {"from": "free O3's O bonded to O", "eV": {"r²SCAN": -3.93, "HSE06": -3.64, "PBEsol": -3.97}, "initial-state_part_in_r²SCAN_eV": -1.34, "final-state_part_in_r²SCAN_eV": -2.59}], "in_r²SCAN": {"bader_charge_without_and_with_the_hole_e": [-0.55, -0.34], "species'_gain_of_bader_electrons_with_the_hole": 0.32, "correction_for_the_hole's_images_already_included_eV": 1.96}}, {"line": "C 1s", "atom": "C6", "which_is": "C in C2H6InO3, bonded to 3 H and In", "atoms_like_it_with_itself": 1, "bond_lengths_ang": {"H": [1.09, 1.09, 1.09], "In": [2.16]}, "height_over_the_clean_face's_outermost_heavy_atom_ang": 2.7, "binding_energy_eV": {"r²SCAN": 288.82, "HSE06": 288.87, "PBEsol": 288.88}, "shifts": [{"from": "free InMe3's C bonded to 3 H and In", "eV": {"r²SCAN": -0.53, "HSE06": -0.52, "PBEsol": -0.59}, "initial-state_part_in_r²SCAN_eV": 0.48, "final-state_part_in_r²SCAN_eV": -1.01}], "in_r²SCAN": {"bader_charge_without_and_with_the_hole_e": [-0.39, -1.2], "species'_gain_of_bader_electrons_with_the_hole": 0.16, "correction_for_the_hole's_images_already_included_eV": 2.19}}, {"line": "O 1s", "atom": "O7", "which_is": "surface O bonded to H and In, and to In of the species", "atoms_like_it_with_itself": 1, "bond_lengths_ang": {"H": [0.97], "In": [2.28], "species In": [2.16]}, "hydrogen_bonds": ["donated to O, 1.96 Å from the H", "accepted from O, 1.51 Å from the H"], "height_over_the_clean_face's_outermost_heavy_atom_ang": 0.9, "binding_energy_eV": {"r²SCAN": 536.01, "HSE06": 535.97, "PBEsol": 536.02}, "shifts": [{"from": "the substrate's own line", "eV": {"r²SCAN": 2.14, "HSE06": 2.15, "PBEsol": 1.97}, "initial-state_part_in_r²SCAN_eV": 1.02, "final-state_part_in_r²SCAN_eV": 1.12}], "in_r²SCAN": {"bader_charge_without_and_with_the_hole_e": [-1.32, -0.84], "correction_for_the_hole's_images_already_included_eV": 1.95}}, {"line": "In 3d5/2", "atom": "In8", "which_is": "surface In bonded to 5 O", "atoms_like_it_with_itself": 1, "bond_lengths_ang": {"O": [2.1, 2.14, 2.17, 2.19, 2.27]}, "height_over_the_clean_face's_outermost_heavy_atom_ang": -1.4, "binding_energy_eV": {"r²SCAN": 448.65, "HSE06": 448.7, "PBEsol": 448.56}, "shifts": [{"from": "the substrate's own line", "eV": {"r²SCAN": 0.41, "HSE06": 0.44, "PBEsol": 0.37}, "initial-state_part_in_r²SCAN_eV": 0.35, "final-state_part_in_r²SCAN_eV": 0.06}], "in_r²SCAN": {"bader_charge_without_and_with_the_hole_e": [1.93, 2.34], "correction_for_the_hole's_images_already_included_eV": 1.74}}, {"line": "O 1s", "atom": "O9", "which_is": "surface O bonded to 3 In, and to In of the species", "atoms_like_it_with_itself": 1, "bond_lengths_ang": {"In": [2.18, 2.26, 2.28], "species In": [2.12]}, "height_over_the_clean_face's_outermost_heavy_atom_ang": -0.4, "binding_energy_eV": {"r²SCAN": 534.26, "HSE06": 534.22, "PBEsol": 534.43}, "shifts": [{"from": "the substrate's own line", "eV": {"r²SCAN": 0.39, "HSE06": 0.39, "PBEsol": 0.37}, "initial-state_part_in_r²SCAN_eV": 0.34, "final-state_part_in_r²SCAN_eV": 0.05}], "in_r²SCAN": {"bader_charge_without_and_with_the_hole_e": [-1.29, -0.82], "correction_for_the_hole's_images_already_included_eV": 1.85}}], "agreement_of_the_functionals": {"shifts_whose_sign_they_agree_on": 13, "shifts_whose_sign_they_disagree_on": 0, "their_mean_span": "0.24 eV, or 9% of the shifts' mean size"}, "clean_face's_top_atoms'_binding_energies_in_r²SCAN_eV": ["O bonded to H and 2 In, 0.0 Å deep: 535.39", "In bonded to 6 O, 1.2 Å deep: 448.66", "O bonded to H and 3 In, 0.3 Å deep: 536.43", "O bonded to 3 In, 0.8 Å deep: 533.67", "In bonded to 5 O, 1.3 Å deep: 448.44", "O bonded to 4 In, 2.2 Å deep: 533.57", "O bonded to 4 In, 1.9 Å deep: 534.00", "In bonded to 5 O, 1.7 Å deep: 448.78"], "structure": {"about": "In Å, with z along the outward normal. The atoms with lines are numbered, and the rest of the species and the slab's nearest atoms follow.", "cell_ang": [[14.324, 0.0, 0.0], [-7.162, 12.405, 0.0], [0.0, 0.0, 24.0]], "atoms": ["In1 0.00 0.00 0.00", "O2 -2.80 -1.02 -1.24", "C3 -1.23 -1.80 0.35", "O4 -3.66 0.10 -1.00", "O5 -2.61 -1.73 0.02", "C6 1.44 1.18 1.09", "O7 -1.52 1.34 -0.75", "In8 -4.86 1.00 -3.05", "O9 0.65 -0.03 -2.02", "H 2.42 1.10 0.61", "H 1.54 0.87 2.13", "H 1.12 2.22 1.08", "H -0.77 -2.65 -0.17", "H -1.25 -1.98 1.43", "H -2.92 0.78 -0.78", "H -1.37 2.30 -0.77", "O -6.73 0.18 -2.54", "O -2.94 1.73 -3.66", "O -5.16 1.06 -5.20", "In 2.29 0.95 -3.08", "O -5.01 3.10 -2.42", "In 0.50 -1.95 -3.19", "O -4.54 -1.18 -3.56", "In -1.02 1.19 -2.97", "H 2.20 2.93 -0.97", "In -2.78 -2.32 -3.36", "H 4.07 0.09 -0.96", "O -1.07 -3.26 -2.57", "O -1.12 3.36 -2.40", "O -1.31 -0.73 -3.86", "O 2.37 -0.95 -4.05", "O 0.68 1.98 -4.06", "O 2.32 2.94 -1.93", "O 3.99 -0.02 -1.92", "In -6.67 -1.74 -3.38", "In -3.27 2.16 -5.78", "O 2.04 -3.12 -2.27", "In -4.61 -0.94 -5.87", "In -3.10 3.95 -2.86"]}, "run_times": ["the ground state of a slab in VASP, in PBEsol and then r²SCAN and then HSE06, with its answer to a field (149 atoms): 6,778 s on 16 vCPUs (AMD EPYC).", "a core hole of a slab in VASP, in PBEsol and then r²SCAN and then HSE06, 9 runs (149 atoms): 2,424 to 6,468 s each on 16 vCPUs (AMD EPYC, Intel Xeon)."]}